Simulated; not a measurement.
{"formula": "Ca2Pt4ZnSn3", "space_group": "P-4m2", "property": "plasma frequency and Fermi velocity", "method": {"name": "r²SCAN", "program": "The DFT code and BoltzTraP2 26.3.1", "known_error": "In our tests on 28 metals, its plasma frequencies missed the measured ones by 13% in the median and were mostly too high, most of all in the magnets Fe and FeSn, at 1.7 and 2.6 times the measured."}, "notes": ["BoltzTraP2 interpolated the bands from 1632 irreducible k-points. The sums over the Fermi surface are at 300 K, without spin–orbit coupling. The plasma frequency is Drude's, unscreened. All electrons are taken to have one mean free path λ, which isn't calculated. Correlations that make electrons heavier are left out."], "values": {"plasma_frequency_eV": 4.59, "rms_fermi_velocity_1e5_m_per_s": 5.75, "resistivity_times_mean_free_path_1e-16_ohm_m2": 14.2, "lowest_plasma_frequency_eV": 3.15, "highest_plasma_frequency_eV": 5.16, "resistivity_times_mean_free_path_along_best_axis_1e-16_ohm_m2": 11.1, "resistivity_times_mean_free_path_along_worst_axis_1e-16_ohm_m2": 32.4}, "structure": {"cell": {"a": 4.366, "c": 11.17}, "sites": [["Ca", "2g", 0, 0.5, 0.2571], ["Pt", "1a", 0, 0, 0], ["Pt", "1b", 0.5, 0.5, 0], ["Pt", "2g", 0, 0.5, 0.6326], ["Zn", "1c", 0.5, 0.5, 0.5], ["Sn", "1d", 0, 0, 0.5], ["Sn", "2g", 0, 0.5, 0.8651]], "relaxed_in": "r²SCAN", "starting_structure": "a calculated one from the Alexandria database"}, "ground_state": {"method": "r²SCAN", "program": "dft", "energy_above_hull_meV_per_atom": 67, "magnetic_order": "none"}, "notes_on_the_results": {"notes": ["The plasma frequency is 5.16 eV in the ab plane and 3.15 along c, with a root mean square of 4.59. On their own k-mesh, these sums have 0.52 states per eV and atom at the Fermi level.", "The resistivity times λ is 11.1 × 10⁻¹⁶ Ω m² in the ab plane and 32.4 along c, with a harmonic mean of 14.2."]}, "run_times": {"this_property": ["r²SCAN single point with band energies (10 atoms, 200 k-points, bands at 50 k-points): 37 s on 4 vCPUs (AMD EPYC).", "r²SCAN single point with band energies, 9 runs (10 atoms, 200 k-points): from 15 s (bands at 105 k-points) to 53 s (bands at 594 k-points) on 16 vCPUs (AMD EPYC), summing to 5.3 min.", "BoltzTraP2, band interpolation and Boltzmann transport, 5 runs (10 atoms, 9 bands): from 4 s (50 irreducible k-points) to 20 s (1,632 irreducible k-points) on 4 vCPUs (AMD EPYC), summing to 43 s.", "Together these used 91 vCPU-minutes."]}}